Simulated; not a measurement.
{"formula": "Zr2TaS6", "space_group": "C2/m", "property": "barrier to an atom's migration", "of": {"atom": "S", "mechanism": "interstitial", "path": "the easiest"}, "method": {"name": "r²SCAN+rVV10 in a supercell, on paths from nudged elastic bands in the learned potential PET-MAD", "program": "The DFT code, with UPET 0.3.1 and ASE 3.30 for the paths", "known_error": ""}, "notes": ["The barrier is the least energy, above the lowest form of one isolated interstitial, at which the hops that were found join into an endless path. The energy to make the interstitial, its binding to other defects, and zero-point motion are left out.", "The supercell has 45 atoms and repeats every 8.5 Å, with the crystal's lattice held. The interstitial is neutral, since the crystal is a metal.", "The potential's own figures, the hops' lengths and the size corrections come from structures that the learned potential PET-MAD relaxed and DFT didn't. The potential was trained on r²SCAN.", "Each energy has its own size correction, for the strain between the defect and its periodic copies, which the potential finds in a cell of 315 atoms.", "The limiting hop is that of DFT's path, and needn't be the one that sets the potential's own barrier.", "An element's sites are numbered in the order in which the structure lists them.", "The search follows a limited number of forms and hops, and can miss a lower path.", "Fixed settings of the search for hops, unless a run says otherwise: BFGS relaxes the defect's forms to 0.015 eV/Å or for 150 steps, whichever comes first. Each hop is first relaxed halfway along, in up to 5 of the roomiest ways past the atoms in between. Only hops that may bear on a barrier, and a few more, get a band, by one of those ways. Another way gets one only if its middle lies below that band's top, so a lower way can be missed. A band starts with 5 to 9 images between its ends, and has springs of 1 eV/Å² and the improved tangent. FIRE moves it to 0.3 eV/Å or for 25 steps, and then, with its top image climbing and looser limits for the others, to 0.04 eV/Å or for 80 steps. A band that passes a resting place is split there. A top image that hasn't settled is then moved on its own, by BFGS. A hop is given up if its ends relax to other places, if over 0.12 eV/Å is left on its top image, or if an atom jumps over 2.2 Å between images. In a larger cell BFGS relaxes each form and saddle to 0.01 eV/Å or for 110 steps, with a saddle kept from moving along its unstable mode, or along its band if none is found. It counts as lost there if its fastest atom's distance to one of its 4 nearest neighbours changes by over 0.3 Å. Any band still running 120 minutes into the search is stopped, and so is any relaxation at 180 minutes.", "Fixed settings of the denser bands in PET-MAD: up to 12 hops that still have no saddle, and may decide the easiest path or the barrier that was asked for, get such bands from two starts, and keep the lower. Those have 7 to 35 images between their ends, whatever number the run has set, and springs of 5 eV/Å². FIRE moves them whole for up to 250 steps, and only then do their top images climb, by BFGS. They are given up 220 minutes into the search, and in this potential the search's other two limits on time are 180 minutes longer than usual.", "Fixed settings of DFT's correction of a hop: it takes up to 10 quasi-Newton steps, which start from the potential's force constants and move no atom over 0.2 Å. They end once the next is predicted to change the energy by under 0.02 eV, or 0.06 after the last that is allowed, and that change is added. A saddle whose first forces reach 0.15 eV/Å (rms) is also tested by a step off it, if any step is left.", "The values leave out spin–orbit coupling."], "caution": "Some of these results are doubtful; see the notes after them.", "values": {"barrier_eV": 0.68, "path_crosses_the_crystal": "along b", "hops_calculated_in_DFT": [{"between": "form B and form B", "only_turns_in_place": true, "atoms_move_by_Å": [1.08, 0.85], "saddle_above_the_lowest_form_eV": 0.57}, {"between": "form B and form D", "atoms_move_in_step": false, "atoms_move_by_Å": [2.11, 1.13, 0.96], "saddle_above_the_lowest_form_eV": 0.67}, {"between": "form B and form D", "atoms_move_in_step": false, "atoms_move_by_Å": [3.05, 1.13, 0.96], "saddle_above_the_lowest_form_eV": 0.67}, {"between": "form D and form D", "only_turns_in_place": true, "atoms_move_by_Å": [1.01, 0.9], "saddle_above_the_lowest_form_eV": 0.68}, {"between": "form A and form A", "atoms_move_by_Å": [1.52, 1.08, 1.08], "saddle_above_the_lowest_form_eV": 0.76}, {"between": "form B and form B", "atoms_move_in_step": false, "atoms_move_by_Å": [2.47, 1.13, 1.13], "saddle_above_the_lowest_form_eV": 0.84}, {"between": "form B and form B", "atoms_move_in_step": false, "atoms_move_by_Å": [3.16, 1.13, 1.06], "saddle_above_the_lowest_form_eV": 0.84}, {"between": "form B and form B", "atoms_move_in_step": false, "atoms_move_by_Å": [2.7, 1.06, 1.06], "saddle_above_the_lowest_form_eV": 0.84}, {"between": "form B and form D", "atoms_move_by_Å": [1.49, 1.13, 0.96], "saddle_above_the_lowest_form_eV": 0.94}], "neighbours_of_the_atom_that_moves_farthest": {"at_the_limiting_saddle": "1 Ta at 2.32 Å, 2 Zr at 3.05 Å, 1 S at 2.04 Å and 2 more S at 3.02 Å", "nearest_other_atom_there": "S at 3.11 Å", "nearest_Ta_there_had_they_not_moved": "2.34 Å"}, "size_correction_in_the_barrier_eV": -0.05, "by_the_learned_potential_alone": {"barrier_eV": 0.71, "energies_along_the_limiting_hop_without_size_correction_eV": [0.41, 0.49, 0.68, 0.81, 0.71, 0.51, 0.41], "limiting_hop_bows_by_Å": 0.0}}, "structure": {"cell": {"a": 13.332, "b": 3.551, "c": 8.526, "beta": 105.85}, "sites": [["Zr", "4i", 0.3337, 0, 0.6696], ["Ta", "2a", 0, 0, 0], ["S", "4i", 0.0228, 0, 0.2963], ["S", "4i", 0.3069, 0, 0.3599], ["S", "4i", 0.3665, 0, 0.9809]], "relaxed_in": "r²SCAN+rVV10", "starting_structure": "a calculated one from the Alexandria database"}, "ground_state": {"method": "r²SCAN+rVV10", "program": "dft", "energy_above_hull_meV_per_atom": 36, "magnetic_order": "none"}, "notes_on_the_results": {"notes": ["As the potential relaxes it, without DFT, the interstitial can rest in several forms. Form A is a pair of S atoms 2.03 Å apart, in place of one on a site of S3. Form B, which is 0.28 eV higher, is a pair of S atoms 2.05 Å apart, in place of one on a site of S2. Form C, which is 0.41 eV higher, is a pair of S atoms 2.05 Å apart, in place of one on a site of S2. Form D, which is 0.40 eV higher, is a pair of S atoms 2.04 Å apart, in place of one on a site of S1.", "The search found no way from form A onto the endless path that is as low as the path itself, whose forms lie about 0.3 eV or more above that one. That difference is part of the barrier, which therefore suits interstitials that have had time to settle among their forms. One that is already on the path moves more easily. The search sought no hop to a further resting place, which the potential alone puts 0.59 eV above the lowest form in the cell of 45 atoms. That is below the potential's own top for the 0.68 eV hop, so a path by way of it might be lower.", "On the potential's interstitial and saddle, r²SCAN+rVV10 found forces of 0.15 eV/Å (rms). Relaxing them in r²SCAN+rVV10 moved atoms by up to 0.11 Å. That took 1 step for the interstitial and 2 steps for the saddle.", "Of 40 candidate hops, the potential has a finished band for 19. The search dropped 4 of the 40 beforehand, for lying over about 5 eV halfway or for sliding to another resting place. With no correction for the cell's size, it has the limiting hop's top at 0.81 eV. The lowest hops that this calculation left to the potential are one from form C to form C, in which 3 atoms move together, by 1.50, 1.09 and 1.09 Å, with its top at 0.78 eV; one from form D to form C, in which 3 atoms move, but not in step, by 2.39, 1.09 and 0.96 Å, at 0.82 eV; one from form B to form C, in which the interstitial only turns in place, 2 atoms moving by 1.18 and 0.92 Å, at 0.83 eV. Those with no finished band include one from form A to form D, in which 3 atoms move, by 2.59, 1.25 and 1.08 Å, whose roughly relaxed middle lies at 0.76 eV.", "By the potential alone, on structures that it relaxed and with its size corrections, joining hops into one network in the (2 0 −1) plane takes 0.16 eV more than its own easiest path.", "Joining hops into one network in all three directions takes 2.20 eV without a size correction, by a calculation that rests partly on structures which only the potential relaxed. As the potential relaxes it, the path of the 2.20 eV hop bows 2.6 Å, so there may be other ways between its ends, which weren't followed.", "To the potential this lattice is squeezed, with a mean pressure of 1.9 GPa, which can shift its own values.", "In the supercell the potential has 0.65 eV for the saddle that limits its own easiest path, and on the same structures, with no atom moved, a second potential, PET-OMat, has 0.52 eV."]}, "run_times": {"this_property": ["The learned potential PET-MAD, relaxations and nudged elastic bands for an interstitial's hops, then single points of the smaller cell in PET-OMat (46 atoms, at least 19 paths, minima and saddles relaxed again with 316 atoms): 81 min on 16 vCPUs (Intel Xeon).", "The learned potential PET-MAD, finite-difference Hessian to precondition DFT's steps, 10 runs (46 atoms): 30 to 47 s each on 4 vCPUs, summing to 6.2 min.", "r²SCAN+rVV10 single point, 31 runs (46 atoms, 75 k-points): 28 s to 2.4 min each on 16 vCPUs, summing to 33 min.", "Together these used 31 vCPU-hours."]}}